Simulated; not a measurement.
{"title": "Co-reactant's ligand exchange, on hydroxylated monoclinic HfO₂(-111), with 2.3 terminal OH and 2.3 bridging OH per nm²: first SiH(NMe₂)₃ binds at O–H and loses NMe₂ as HNMe₂; and in this step H₂O replaces the grafted group's NMe₂ with OH, releasing HNMe₂", "sort": "co-reactant's ligand exchange", "process": "Steps of this sort occur in a co-reactant's half-cycle of atomic layer deposition. These molecules and this surface are one of many combinations that were calculated for comparison, and need not be a working process.", "equation": "O–SiH(NMe₂)₂* + H₂O → O–SiH(NMe₂)(OH)* + HNMe₂", "notation": "A star marks what is bound to the surface. The atoms before a grafted atom count the surface's hydrogens that its ligands have taken, and it may be bonded to more. NMe₂ is dimethylamido.", "surface": "hydroxylated monoclinic HfO₂(-111), with 2.3 terminal OH and 2.3 bridging OH per nm², carrying the product of O–H* + SiH(NMe₂)₃ → O–SiH(NMe₂)₂* + HNMe₂. Its Si atom is bonded to one O of the face's own", "molecules": ["SiH(NMe₂)₃, tris(dimethylamino)silane (3DMAS)", "H₂O, water", "HNMe₂, dimethylamine"], "series": [{"series": "on several surfaces: first SiH(NMe₂)₃ binds at X–H and loses NMe₂ as HNMe₂; and in this step H₂O replaces the grafted group's NMe₂ with OH, releasing HNMe₂", "what_changes": "the surface", "here": "hydroxylated monoclinic HfO₂(-111), with 2.3 terminal OH and 2.3 bridging OH per nm²"}, {"series": "on hydroxylated monoclinic HfO₂(-111), with 2.3 terminal OH and 2.3 bridging OH per nm²: first SiHL₃ binds at O–H and loses L as HL; and in this step H₂O replaces the grafted group's L with OH, releasing HL", "what_changes": "the ligand L", "here": "NMe₂"}, {"series": "on hydroxylated monoclinic HfO₂(-111), with 2.3 terminal OH and 2.3 bridging OH per nm²: first a precursor of Si binds at O–H and loses NMe₂ as HNMe₂; and in this step H₂O replaces the grafted group's NMe₂ with OH, releasing HNMe₂", "what_changes": "the rest of the precursor", "here": "SiH(NMe₂)₃"}], "method": {"slab": "The slab was cut from the bulk crystal, with 3 trilayers, of which the lowest is held. Water was split on it, at places that were sought with the learned potential PET-MAD and ranked in r²SCAN+rVV10. Its back has the same ending, which is held too. The cell has r²SCAN+rVV10's own lattice constants. A terminal OH can lean over to bridge two Hf at almost no change of energy, so an adsorbate can move it. On the like face of ZrO₂ every OH is bridging. For this record DFT relaxed all but the 45 held atoms of the slab's 145 (Hf₃₆SiC₄H₂₄N₂O₇₈), in a periodic cell of 11.87 by 12.09 Å at 114° (1.31 nm²) that is 27.5 Å high. Any DFT that went into making the slab beforehand, as for its lattice constants, was done in our DFT code, another plane-wave PAW code.", "dft": "Plane-wave PAW DFT in VASP 6.6.1, with a cutoff of 500 eV, the Γ point alone, Gaussian smearing of 0.01 eV and a dipole correction. Each gas is one molecule in a box, at the same cutoff. The PAW datasets are VASP's C_GW_new, H_GW, Hf_sv_GW, N_GW_new, O_GW_new and Si, whose projectors are applied in real space on slabs. Structures were converged on r²SCAN+rVV10's own forces, to 0.03 eV/Å unless a doubt says otherwise, by our optimiser, in which a learned potential only chooses the next point. Each energy is then a single point from a fresh start, with its total moment held at a whole number. Where a closed shell on a slab had orbitals that polarise easily, or a narrow gap, a start with opposed moments was tried too, and a triplet if that won, if the gap was narrow or, in r²SCAN+rVV10, if one atom had filled and empty levels close together. A molecule with a small gap was tried at other total moments. Other methods began from r²SCAN+rVV10's moments, and on a slab kept an open shell's total. The lowest state is given, and that search can miss a lower one. The values in HSE06-D3(BJ), rev-vdW-DF2 and RPBE are such single points on r²SCAN+rVV10's structures, and not those methods' own minima or saddles. RPBE has no dispersion term, so can put a state that dispersion binds, as it does a large adsorbed molecule, far too high. Short launches in RPBE start each run, seed its spins, and print the charges of r²SCAN+rVV10's orbitals, which they then hold still. Their energies and forces, of which VASP can warn, aren't used.", "search": "Paths were searched with the potential PET-MAD (PET-MAD-S 1.6, learned from r²SCAN without spin), with D3(BJ) added. From 5 choices of reacting atoms it relaxed 197 poses with the bonds half made, tried to climb from 32 of them to saddles, and drove the bonds from 20 other starts, and found 36 paths, repeats included. The choices were of these sorts: at the grafted Si, with the molecule's hydrogen going straight to the NMe₂; at the grafted Si, with the molecule's proton passed on by an OH bonded to two Hf; at the grafted Si, with the molecule's proton passed on by an OH bonded to one Hf. A second learned potential made 149 further searches for saddles and relaxed 200 poses of the adsorbed gas. 4 of the lowest paths were then tried in DFT. The record gives one that runs downhill from the gas if there is one, and otherwise the lowest, preferring those without side reactions. Each saddle has a negative curvature in DFT, and was followed down on both sides. A lower path, or another reaction altogether, may exist. Any barrier between the gas and the path's start wasn't searched for in DFT.", "zero_point_terms": "They are harmonic, from the vibrations of 16 atoms at and around the reacting bonds, with all the others held. Each is for r²SCAN+rVV10's own states, and needn't suit a method whose value is between others. DFT's are from central differences of 0.03 Å, which soften the turning of an X–H, so that a free H₂'s or HF's reads up to about 200i cm⁻¹. "}, "known_errors": ["This sort of step missed our check against measurements. Against 4 measured apparent activation energies, of silanes with silica's OH and of water with Al–CH₃, with zero-point terms added, r²SCAN+rVV10 was off by 0.27 eV on average (31% of their mean size), and too low in 2. On the same structures the error was 0.26 eV (30%) in HSE06-D3(BJ), 0.28 eV (33%) in rev-vdW-DF2, 0.48 eV (56%) in RPBE. Of 5 differences over 0.3 eV between those cases, r²SCAN+rVV10 had the right sign in 3, and was off by 0.45 eV (55%) on average. One reference was measured in supercritical CO₂, and one is our slope through two measured rates. No barrier of a metal precursor, or on a nitride, was checked. As a rough test of energies, one molecule's ligand exchanges in r²SCAN+rVV10 released this share of a whole cycle's measured heat, which includes the film's condensation: 72% for Al₂O₃. These checks, and any counts of repeated searches, are from calculations in our DFT code, another code. On our DFT code's structures for 81 cases, VASP's barriers and energies differed from that code's by a mean 0.016 eV in r²SCAN+rVV10 (1.4% of their mean size), by 0.009 eV or less in HSE06-D3(BJ) and RPBE (under 1%), and by 0.031 eV in rev-vdW-DF2 (3%). In the 38 quickest of 64 cases that were repeated whole, r²SCAN+rVV10's values differed by a median 0.013 eV (1%). But three of those searches ended with another path or site, and had values up to fourfold, or 1.5 eV, apart.", "In 97 random steps of this kind, searched with one potential, a second search with twice the tries found a path more than 0.1 eV lower, or one with no barrier, in 16, where barriers averaged 0.9 eV. Three slower ones hadn't ended, and neither search can find a mechanism that wasn't among its routes.", "In our DFT code, a finer k-mesh moved barriers and reaction energies by under 0.01 eV on average (under 1%), and by 0.17 eV at most.", "Energies are electronic ones, extrapolated to no smearing, with no zero-point, thermal or entropy terms and no spin–orbit coupling. They hold for this slab and coverage, and the slab's size wasn't varied for this case."], "doubts": ["Some of these results are doubtful; see the notes after them."], "reacting_bonds": {"site_and_mechanism": "at the grafted Si, with the molecule's hydrogen going straight to the NMe₂", "bonds_to_form": ["H147–N138", "Si126–O146"], "bonds_to_break": ["O146–H147"], "bonds_free_to_break_or_stay": ["Si126–N138"]}, "outcome": "One saddle was found on the path.", "values": [{"quantity": "barrier", "definition": "The energy of the saddle less that of the adsorbed complex. The path itself starts 0.68 eV above the latter, and no barrier between those two was calculated.", "eV": {"r²SCAN+rVV10": 1.05, "HSE06-D3(BJ)": 0.99, "rev-vdW-DF2": 1.07, "RPBE": 1.4}, "agreement": "The slab's 3 methods with dispersion span 0.08 eV, or 8% of r²SCAN+rVV10's value.", "zero_point_term_to_add_eV": {"r²SCAN+rVV10": -0.06}}, {"quantity": "saddle's energy from the gas", "definition": "The energy of the saddle less that of the reactants apart. It's negative where the saddle lies below the gas's level.", "eV": {"r²SCAN+rVV10": -0.37, "HSE06-D3(BJ)": -0.31, "rev-vdW-DF2": -0.18, "RPBE": 0.72}, "agreement": "The slab's 3 methods with dispersion agree on the sign, and span 0.19 eV, or 51% of r²SCAN+rVV10's value. RPBE, without dispersion, has the opposite sign to r²SCAN+rVV10.", "zero_point_term_to_add_eV": {"r²SCAN+rVV10": 0.06}}, {"quantity": "reverse barrier", "definition": "The energy of the saddle less that of the path's end.", "eV": {"r²SCAN+rVV10": 0.6, "HSE06-D3(BJ)": 0.57, "rev-vdW-DF2": 0.56, "RPBE": 0.59}, "agreement": "The slab's 3 methods with dispersion span 0.04 eV, or 7% of r²SCAN+rVV10's value.", "zero_point_term_to_add_eV": {"r²SCAN+rVV10": -0.14}}, {"quantity": "adsorption energy", "definition": "The energy of the adsorbed complex less that of the reactants apart. It's negative where the gas binds, before it reacts. Only places near the reacting sites were searched.", "eV": {"r²SCAN+rVV10": -1.42, "HSE06-D3(BJ)": -1.3, "rev-vdW-DF2": -1.25, "RPBE": -0.68}, "agreement": "The slab's 3 methods with dispersion agree on the sign, and span 0.17 eV, or 12% of r²SCAN+rVV10's value. RPBE, without dispersion, has the same sign as r²SCAN+rVV10.", "zero_point_term_to_add_eV": {"r²SCAN+rVV10": 0.12}}, {"quantity": "reaction energy", "definition": "The energy of the products apart less that of the reactants apart. It's negative where the step releases energy. The surface after was relaxed from this path's end, and may not be in its lowest form.", "eV": {"r²SCAN+rVV10": -1.15, "HSE06-D3(BJ)": -1.1, "rev-vdW-DF2": -0.98, "RPBE": -0.94}, "agreement": "The slab's 3 methods with dispersion agree on the sign, and span 0.17 eV, or 15% of r²SCAN+rVV10's value. RPBE, without dispersion, has the same sign as r²SCAN+rVV10.", "zero_point_term_to_add_eV": {"r²SCAN+rVV10": 0.11}}, {"quantity": "reaction energy before anything leaves", "definition": "The energy of the path's end less that of the reactants apart.", "eV": {"r²SCAN+rVV10": -0.97, "HSE06-D3(BJ)": -0.88, "rev-vdW-DF2": -0.74, "RPBE": 0.12}, "agreement": "The slab's 3 methods with dispersion agree on the sign, and span 0.23 eV, or 24% of r²SCAN+rVV10's value. RPBE, without dispersion, has the opposite sign to r²SCAN+rVV10.", "zero_point_term_to_add_eV": {"r²SCAN+rVV10": 0.2}}, {"quantity": "desorption energy of what leaves", "definition": "The energy of the products apart less that of the path's end. It includes the surface's relaxation afterwards, and no barrier to it was searched for.", "eV": {"r²SCAN+rVV10": -0.18, "HSE06-D3(BJ)": -0.22, "rev-vdW-DF2": -0.24, "RPBE": -1.06}, "agreement": "The slab's 3 methods with dispersion agree on the sign, and span 0.06 eV, or 33% of r²SCAN+rVV10's value. RPBE, without dispersion, has the same sign as r²SCAN+rVV10.", "zero_point_term_to_add_eV": {"r²SCAN+rVV10": -0.1}}], "rate_constants": {"about": "log₁₀ of rates in s⁻¹ over one saddle at one site, by harmonic transition-state theory. Each takes its method's energies, and r²SCAN+rVV10's quantum vibrations of the atoms that the zero-point terms cover, with those under 50 cm⁻¹ raised to that. The spread is that of the methods with dispersion. It isn't the whole error, since tunnelling, other paths, anharmonic motion and the other atoms' entropy are left out. None is given where a barrier is too low for the theory, or from a molecule that the method binds by under 3kT. They haven't been checked against measurements, and aren't rates of growth or etching.", "tables": [{"of": "From the gas over the saddle. It's for a free site and an ideal gas at 1 Torr, and holds while adsorbed molecules mostly desorb again. None is given where they would mostly fill the site. ", "rates": [{"celsius": 300, "log10_per_second": {"r²SCAN+rVV10": null, "HSE06-D3(BJ)": 3.4, "rev-vdW-DF2": 2.3, "RPBE": -5.6}}, {"celsius": 400, "log10_per_second": {"r²SCAN+rVV10": 3.5, "HSE06-D3(BJ)": 3.0, "rev-vdW-DF2": 2.1, "RPBE": -4.6}, "spread_in_decades": 1.4}]}, {"of": "From the adsorbed complex over the saddle. The molecule can desorb instead, so this doesn't rank gases by how readily they react. ", "rates": [{"celsius": 100, "log10_per_second": {"r²SCAN+rVV10": -1.3, "HSE06-D3(BJ)": -0.6, "rev-vdW-DF2": -1.6, "RPBE": -6.1}, "spread_in_decades": 1.0}, {"celsius": 200, "log10_per_second": {"r²SCAN+rVV10": 1.5, "HSE06-D3(BJ)": 2.1, "rev-vdW-DF2": 1.3, "RPBE": -2.3}, "spread_in_decades": 0.8}, {"celsius": 300, "log10_per_second": {"r²SCAN+rVV10": 3.3, "HSE06-D3(BJ)": 3.8, "rev-vdW-DF2": 3.1, "RPBE": 0.2}, "spread_in_decades": 0.7}, {"celsius": 400, "log10_per_second": {"r²SCAN+rVV10": 4.6, "HSE06-D3(BJ)": 5.0, "rev-vdW-DF2": 4.4, "RPBE": 1.9}, "spread_in_decades": 0.6}]}]}, "notes": ["A separate search over sites and conformers found no product of this equation alone that lies more than 0.05 eV below this path's.", "HSE06-D3(BJ)'s exact exchange is on VASP's coarser grid (PRECFOCK = Fast). "], "states": {"about": "All of these are r²SCAN+rVV10's, unless a key names another method. An atom's number is its place in the cell, and a bonded neighbour is any atom within about 1.3 times the sum of the covalent radii, which at a saddle can be a mere contact. Energies count from the surface before the step, with any arriving gas far away. An imaginary wavenumber is from DFT's curvature along a direction that the optimiser's model gave, so its size is roughly a lower limit. Stiff vibrations are the harmonic ones above 1300 cm⁻¹, of the atoms around the reacting bonds alone. A slab's gap and edges are those of the whole thin slab at its k-points, surface states and underside included, so they aren't the material's own. Where a molecule has no bound empty level, its LUMO is a state of its box. The dipole is the whole cell's, and is positive where its positive end is on top. Bader's charges are from VASP's smooth valence density, in basins that critic2 found, and in tests lay up to 0.23 e from those of our DFT code (about 6% of Si's, and 10% of H's). ", "in_order": [{"state": "the surface before the step", "is": "a minimum", "lengths_Å": {"Si126–N138": 1.71}, "bonded_neighbours_Å": {"Si126": "H127 1.49, O120 1.61, N138 1.71, N129 1.82", "N138": "C139 1.45, C137 1.45, Si126 1.71"}, "bader_charges_e": {"Si126": 3.0, "N138": -1.57}, "gap_eV": {"r²SCAN+rVV10": 3.57, "HSE06-D3(BJ)": 4.57}, "band_edges_from_the_vacuum_eV": {"r²SCAN+rVV10": {"highest_filled": -5.19, "lowest_empty": -1.62}, "HSE06-D3(BJ)": {"highest_filled": -5.86, "lowest_empty": -1.28}}, "dipole_e_Å": 0.41}, {"state": "the arriving gas", "is": "a molecule of H₂O", "lengths_Å": {"O146–H147": 0.96}, "stiff_vibrations_per_cm": [1629, 3778, 3882], "bonded_neighbours_Å": {"O146": "H147 0.96, H148 0.96", "H147": "O146 0.96"}, "bader_charges_e": {"O146": -1.25, "H147": 0.62}, "homo_lumo_gap_eV": {"r²SCAN+rVV10": 7.19, "HSE06-D3(BJ)": 7.95}}, {"state": "the adsorbed complex", "is": "a minimum off the path, the lowest that was found with the gas whole, which may lie at another site", "energy_eV": -1.42, "lengths_Å": {"O146–H147": 0.97, "O146–Hf102": 2.3, "H148–O121": 1.64}, "bonded_neighbours_Å": {"Hf102": "O81 2.04, O114 2.09, O104 2.12, O96 2.14, O110 2.18, O90 2.24, O146 2.30", "O121": "H124 0.96, Hf98 2.10", "O146": "H147 0.97, H148 1.01, Hf102 2.30", "H147": "O146 0.97", "H148": "O146 1.01"}, "bader_charges_e": {"Hf102": 2.67, "O121": -1.31, "O146": -1.33, "H147": 0.66, "H148": 0.68, "sum over the atoms from the gas": 0.01}, "gap_eV": {"r²SCAN+rVV10": 3.61, "HSE06-D3(BJ)": 4.6}, "dipole_e_Å": 0.49, "other_bonds_since_the_reactants": "Hf102–O146 formed"}, {"state": "the path's start", "is": "a minimum", "energy_eV": -0.73, "lengths_Å": {"H147–N138": 2.8, "Si126–O146": 3.1, "O146–H147": 0.99, "Si126–N138": 1.75}, "other_bonds_since_the_reactants": "Hf100–O146 and O109–Si126 formed"}, {"state": "the saddle", "is": "a saddle", "energy_eV": -0.37, "lengths_Å": {"H147–N138": 1.34, "Si126–O146": 2.89, "O146–H147": 1.17, "Si126–N138": 1.87}, "angles_deg": {"O146–H147–N138": 165, "Si126–N138–H147": 88, "H147–O146–Si126": 47, "N138–Si126–O146": 59}, "imaginary_wavenumber_per_cm": 606, "bonded_neighbours_Å": {"Si126": "H127 1.50, O120 1.70, O109 1.79, N129 1.81, N138 1.87", "N138": "H147 1.34, C137 1.47, C139 1.47, Si126 1.87", "O146": "H148 0.98, H147 1.17, Hf100 2.18", "H147": "O146 1.17, N138 1.34"}, "bader_charges_e": {"Si126": 3.04, "N138": -1.42, "O146": -1.34, "H147": 0.58}, "gap_eV": {"r²SCAN+rVV10": 3.95, "HSE06-D3(BJ)": 4.93}, "dipole_e_Å": 0.46, "other_bonds_since_the_reactants": "Hf100–O146 and O109–Si126 formed"}, {"state": "the path's end", "is": "a minimum", "energy_eV": -0.97, "lengths_Å": {"H147–N138": 1.02, "Si126–O146": 1.85, "O146–H147": 2.24, "Si126–N138": 2.15}, "bonded_neighbours_Å": {"Si126": "H127 1.51, O120 1.71, O109 1.80, O146 1.85, N129 1.91, N138 2.15", "N138": "H147 1.02, C139 1.47, C137 1.48, Si126 2.15", "O146": "H148 0.97, Si126 1.85, Hf100 2.23", "H147": "N138 1.02"}, "bader_charges_e": {"Si126": 3.06, "N138": -1.23, "O146": -1.42, "H147": 0.44}, "gap_eV": {"r²SCAN+rVV10": 3.96, "HSE06-D3(BJ)": 4.9}, "dipole_e_Å": 0.83, "other_bonds_since_the_reactants": "Hf100–O146 and O109–Si126 formed"}, {"state": "the surface after the step", "is": "a minimum", "lengths_Å": {"Si126–O146": 1.74}, "stiff_vibrations_per_cm": [2035, 3810], "bonded_neighbours_Å": {"Si126": "H127 1.51, O120 1.65, O146 1.74, O109 1.85, N129 1.86", "O146": "H148 0.96, Si126 1.74, Hf100 2.24"}, "bader_charges_e": {"Si126": 3.08, "O146": -1.45}, "gap_eV": {"r²SCAN+rVV10": 4.48, "HSE06-D3(BJ)": 5.49}, "band_edges_from_the_vacuum_eV": {"r²SCAN+rVV10": {"highest_filled": -6.4, "lowest_empty": -1.92}, "HSE06-D3(BJ)": {"highest_filled": -7.03, "lowest_empty": -1.54}}, "dipole_e_Å": 0.21, "other_bonds_since_the_reactants": "Hf100–O146 and O109–Si126 formed"}, {"state": "the leaving gas", "is": "a molecule of C₂H₇N", "lengths_Å": {"H147–N138": 1.01}, "bonded_neighbours_Å": {"N138": "H147 1.01, C137 1.45, C139 1.45", "H147": "N138 1.01"}, "bader_charges_e": {"N138": -1.14, "H147": 0.39}, "homo_lumo_gap_eV": {"r²SCAN+rVV10": 5.13, "HSE06-D3(BJ)": 5.61}}]}, "structures": {"about": "Positions in Å of the reacting groups and the atoms that hold them, with the vacuum along +z. The slab is periodic in its plane, so two bonded atoms may be printed a cell apart. The minima and saddles are r²SCAN+rVV10's.", "the path's start": "Hf100 10.78 6.81 14.93; O109 10.36 8.82 15.62; O120 8.31 9.25 16.78; Si126 9.86 9.09 17.42; H127 11.28 8.63 17.74; N129 10.39 10.84 17.46; C137 7.94 8.25 19.36; N138 9.32 8.37 18.92; C139 10.21 7.81 19.91; H140 7.27 8.71 18.64; H141 7.80 8.75 20.33; H142 7.66 7.20 19.50; H143 10.00 6.75 20.09; H144 11.25 7.90 19.60; H145 10.11 8.34 20.88; O146 11.36 6.40 17.06; H147 11.48 7.28 17.51; H148 12.24 5.92 17.09", "the saddle": "Hf100 10.78 6.78 14.95; O109 10.42 8.86 15.53; O120 8.41 9.01 16.81; Si126 10.05 9.03 17.28; H127 11.50 8.83 17.58; N129 10.26 10.82 17.49; C137 8.52 7.12 18.91; N138 9.81 7.76 18.63; C139 10.52 8.07 19.87; H140 8.20 6.53 18.05; H141 7.74 7.85 19.15; H142 8.63 6.43 19.75; H143 10.71 7.16 20.44; H144 11.47 8.55 19.64; H145 9.93 8.75 20.51; O146 11.16 6.37 17.05; H147 10.58 6.93 17.91; H148 12.09 6.15 17.25", "the path's end": "Hf100 10.76 6.80 14.91; O109 10.49 8.93 15.48; O120 8.46 8.86 16.77; Si126 10.10 8.85 17.24; H127 11.47 8.78 17.87; N129 10.28 10.75 17.38; C137 7.96 8.40 19.48; N138 9.41 8.41 19.23; C139 10.13 9.06 20.33; H140 7.47 7.77 18.74; H141 7.57 9.42 19.36; H142 7.74 8.05 20.49; H143 9.98 8.54 21.28; H144 11.20 9.09 20.09; H145 9.76 10.09 20.44; O146 10.30 7.02 17.08; H147 9.70 7.44 19.20; H148 11.11 6.79 17.55"}, "notes_on_the_results": {"doubts": ["The path's start lies 0.68 eV above the adsorbed complex. No path up to it was converged, so a higher saddle may lie there. Or a much easier way may start from that complex.", "The products apart lie below the path's end, so the surface or the molecule has rearranged, and the desorption energy is no plain binding energy.", "At the path's end what is to leave is still bonded to an overfull atom (Si126–N138). No sound way on from there was found, so a higher saddle may follow.", "In the adsorbed complex, from which the barrier counts, the gas is bonded to Hf102 and not to the reacting site. By the saddle that hold has given way to Hf100–O146, and the value includes that change."]}, "run_times": ["search for the lowest product with the learned potential PET-MAD and D3(BJ), 2 runs (148 to 155 atoms): 640 to 913 s each on 16 vCPUs (AMD EPYC).", "first guesses at the step's saddles with the learned potential PET-MAD and D3(BJ), 2 runs (148 to 155 atoms): 647 to 886 s each on 16 vCPUs (AMD EPYC).", "relaxations with a learned potential, and not DFT, 3 runs (138 to 148 atoms): 46 to 63 s each on one shared H100.", "checks of the proposed structures with the learned potential PET-MAD and D3(BJ), 3 runs (148 to 155 atoms): 87 to 277 s each on 8 vCPUs (AMD EPYC, Intel Xeon).", "r²SCAN+rVV10 relaxation in VASP, with the learned potential PET-MAD choosing the steps (126 atoms): 1,140 s on 16 vCPUs (Intel Xeon).", "r²SCAN+rVV10 single point in VASP, after a rough start in RPBE, 18 runs (126 to 148 atoms): 293 to 727 s each on 32 vCPUs (AMD EPYC, Intel Xeon).", "r²SCAN+rVV10 relaxation of a molecule in VASP, with the learned potential PET-MAD choosing the steps, 4 runs (3 to 29 atoms): 92 to 1,168 s each on 8 vCPUs (AMD EPYC, Intel Xeon).", "r²SCAN+rVV10 single point of a molecule in VASP, after a rough start in RPBE, 4 runs (3 to 29 atoms): 86 to 243 s each on 8 vCPUs (AMD EPYC, Intel Xeon).", "r²SCAN+rVV10 relaxation in VASP, with the learned potential PET-MAD choosing the steps, 14 runs (138 to 148 atoms): 460 to 1,309 s each on 32 vCPUs (AMD EPYC, Intel Xeon).", "relaxations with the learned potential PET-MAD and D3(BJ), 2 runs (138 to 145 atoms): 185 to 198 s each on 16 vCPUs (AMD EPYC).", "search for the step's paths with the learned potential PET-MAD and D3(BJ) (148 atoms): 6,644 s on 16 vCPUs (Intel Xeon).", "searches for saddles and their ends with a learned potential, and not DFT, 3 runs (148 atoms): 18 to 767 s each on one shared H100.", "turning groups about their bonds, with no energies: 3 s on 4 vCPUs (Intel Xeon).", "r²SCAN+rVV10 search for saddles and their ends in VASP, with the learned potential PET-MAD choosing the steps, 2 runs (148 atoms): 8,076 to 38,641 s each on 32 vCPUs (AMD EPYC).", "rev-vdW-DF2 single point of a molecule in VASP, after a rough start in RPBE, 2 runs (3 to 10 atoms): 31 to 48 s each on 8 vCPUs (AMD EPYC, Intel Xeon).", "RPBE single point of a molecule in VASP, after a rough start in RPBE, 2 runs (3 to 10 atoms): 17 to 24 s each on 8 vCPUs (AMD EPYC).", "HSE06-D3(BJ) single point of a molecule in VASP, after a rough start in RPBE, 2 runs (3 to 10 atoms): 25 to 38 s each on 8 vCPUs (AMD EPYC, Intel Xeon).", "rev-vdW-DF2 single point in VASP, after a rough start in RPBE, 5 runs (138 to 148 atoms): 427 to 821 s each on 16 vCPUs (AMD EPYC, Intel Xeon).", "RPBE single point in VASP, after a rough start in RPBE, 5 runs (138 to 148 atoms): 301 to 514 s each on 16 vCPUs (AMD EPYC, Intel Xeon).", "HSE06-D3(BJ) single point in VASP, after a rough start in RPBE, 5 runs (138 to 148 atoms): 1,509 to 4,118 s each on 32 vCPUs (AMD EPYC, Intel Xeon).", "r²SCAN+rVV10 force constants by finite differences in VASP, 5 runs (138 to 148 atoms): 3,455 to 13,496 s each on 32 vCPUs (AMD EPYC, Intel Xeon).", "r²SCAN+rVV10 force constants by finite differences in VASP, 2 runs (3 to 10 atoms): 363 to 1,688 s each on 8 vCPUs (AMD EPYC)."]}